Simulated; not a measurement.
{"formula": "Cs2Rb3LiI6", "space_group": "C2/m", "property": "relaxed structure and formation energy", "method": {"name": "r²SCAN+rVV10", "program": "our DFT code"}, "notes": ["A learned potential took the relaxation's first steps, and DFT finished it. No distortion of lower symmetry was looked for, except any that an order of spins or orbitals brings, so the crystal may be unstable against one.", "The values with spin–orbit coupling rest on a further run, with no atom moved. All the others leave it out. In our tests on six compounds, our DFT code and VASP differed by 0.01 eV per atom on average in the coupling's effect on the formation energy.", "The hull is built from a list of measured and predicted phases of these elements, in the same method. Most of those were relaxed by a learned potential and then loosely by DFT, which in a few left the potential's cell as it was.", "A label such as Rb1 counts that element's sites, in the structure's order.", "The formation energy is relative to bcc Cs, bcc Rb, bcc Li and solid I₂.", "Our list of phases has no other structure of this formula, so none was compared.", "The gap of a halide in r²SCAN+rVV10 is typically 25 to 35% too narrow, by our tests.", "With spin–orbit coupling a gap in r²SCAN+rVV10 is usually too narrow, so it needn't be nearer the real one than the gap without."], "structure": {"cell": {"a": 9.013, "b": 15.502, "c": 8.731, "beta": 110.13}, "sites": [["Cs", "4g", 0, 0.1642, 0], ["Rb", "2c", 0, 0, 0.5], ["Rb", "4h", 0, 0.3253, 0.5], ["Li", "2b", 0, 0.5, 0], ["I", "4i", 0.3014, 0, 0.2283], ["I", "8j", 0.2674, 0.1513, 0.7554]], "relaxed_in": "r²SCAN+rVV10", "before_relaxation": {"source": "a calculated one from the Alexandria database", "space_group": "C2/m", "cell": {"a": 9.226, "b": 15.904, "c": 9.04, "beta": 109.26}, "sites": [["Cs", "4g", 0, 0.1689, 0], ["Rb", "2c", 0, 0, 0.5], ["Rb", "4h", 0, 0.3336, 0.5], ["Li", "2b", 0, 0.5, 0], ["I", "4i", 0.3161, 0, 0.1957], ["I", "8j", 0.248, 0.1599, 0.7366]]}}, "values": {"formation_energy_eV_per_atom": -1.62, "energy_above_hull_meV_per_atom": 71, "cohesive_energy_eV_per_atom": 2.82, "band_gap_eV": 4.2, "gap_is_direct": true, "least_direct_gap_eV": 4.2, "density_g_per_cm3": 3.74, "volume_Å3_per_atom": 47.72, "magnetic_order": "none", "formation_energy_with_spin_orbit_eV_per_atom": -1.606, "band_gap_with_spin_orbit_eV": 3.91, "least_direct_gap_with_spin_orbit_eV": 3.91, "dimensions_of_bonding": 3, "is_polar": false, "nearest_neighbours_Å": {"Li–I": 3.1, "Rb–I": 3.55, "Cs–I": 3.74}, "neighbours": {"Cs": "6 I (2 at 3.74, 2 at 3.75 and 2 at 3.76 Å) [CsI₆ octahedron, angles 77 to 99°]", "Rb1": "6 I (4 at 3.55 and 2 at 4.18 Å) [RbI₆ octahedron, uneven bonds, angles 83 to 97°]", "Rb2": "6 I (2 at 3.57, 2 at 3.64 and 2 at 3.79 Å) [RbI₆ octahedron, angles 77 to 96°]", "Li": "6 I (2 at 3.10 and 4 at 3.37 Å) [LiI₆ octahedron]", "I1": "1 Li at 3.10 Å, 3 Rb (2 at 3.64 and 1 at 4.18 Å) and 2 Cs at 3.76 Å", "I2": "1 Li at 3.37 Å, 3 Rb (1 at 3.55, 1 at 3.57 and 1 at 3.79 Å) and 2 Cs at 3.74 and 3.75 Å"}, "lowest_mixture_of_other_formulas": [{"formula": "Rb2LiI3", "space_group": "Pnma", "share_of_atoms": 0.5, "formation_energy_eV_per_atom": -1.609, "structure_is_from": "Alexandria"}, {"formula": "CsI", "space_group": "Pm-3m", "share_of_atoms": 0.333, "formation_energy_eV_per_atom": -1.802, "structure_is_from": "the Materials Project"}, {"formula": "RbI", "space_group": "Fm-3m", "share_of_atoms": 0.167, "formation_energy_eV_per_atom": -1.71, "structure_is_from": "the Materials Project"}], "energy_above_that_mixture_meV_per_atom": 71}, "notes_on_the_results": {"notes": ["No moments survive from a start with parallel spins.", "The band gap is direct, at Γ."], "on_the_method": {"known_error": "On compounds with a large volume per atom in our tests, it missed measured formation enthalpies by 0.06 eV per atom and volumes by 1.7% on average. Its competing phases and elements may have used any of our builds. Put on one zero, their energies agreed within 0.13 meV per atom in nine of ten, but about one magnetic run in fifty ended in another state."}}, "run_times": {"relaxation_and_ground_state": ["The learned potential PET-MAD, first guess at the structure, which DFT may not use (12 atoms): 17 s on 4 vCPUs (AMD EPYC).", "Our DFT code, r²SCAN+rVV10 single point (12 atoms, 3×3×3 k-mesh, spin-polarised): 13 s on 16 vCPUs (Intel Xeon).", "Our DFT code, r²SCAN+rVV10 single point (12 atoms, 18 k-points): 8 s on 4 vCPUs (Intel Xeon).", "Our DFT code, r²SCAN+rVV10 relaxation, 2 runs (12 atoms): 18 s (80 k-points, 2 steps) and 19 s (3×3×3 k-mesh, 7 steps) on 16 vCPUs (Intel Xeon).", "Our DFT code, r²SCAN+rVV10 single point with band energies (12 atoms, 3×3×3 k-mesh, bands at 52 k-points): 30 s on 16 vCPUs (Intel Xeon).", "Our DFT code, r²SCAN+rVV10 single point with band energies (12 atoms, 3×3×3 k-mesh, bands at 5 k-points): 12 s on 4 vCPUs (Intel Xeon).", "Our DFT code, r²SCAN+rVV10+SOC single point with band energies, 2 runs (12 atoms, 18 k-points): 18 s (with a search for the band edges over many further k-points) and 23 s (bands at 10 k-points) on 16 vCPUs (Intel Xeon).", "Together these used 35 vCPU-minutes."]}}